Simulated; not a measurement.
{"step": "CHCHCHCHCH* + O* → CHCHCHCCH* + OH*", "face": "Cu(111)", "about": "Part of a network of reactions for the thermal atomic layer deposition of Cu on itself. The slab was cut from the crystal at rev-vdW-DF2's lattice (a = 3.608 Å), and is 6.2 Å thick, with its lowest 50% of atoms held. In rev-vdW-DF2's tests of this slab with Cl, CO and an adatom, a finer k-mesh than the energies' moved an energy of adsorption by up to 0.02 eV (1.4%), a wider cell (where the site was the same) by 0.03 eV (2.2%), and more held layers by 0.04 eV (3.0%), where the percentages are of those energies' mean size.", "method": "Plane-wave PAW DFT in our DFT code. rev-vdW-DF2 made the structures and vibrations, from starts that learned potentials proposed, and r²SCAN+rVV10, optB88-vdW and RPBE are single points on those structures. optB88-vdW is close kin to rev-vdW-DF2, so their agreement shows little, and RPBE has no dispersion, so it binds large fragments too weakly. A star marks what is adsorbed. Each fragment is alone in its cell on a clean face, where a film that grows is crowded and rough. Energies are electronic, with no zero-point energy unless they say so. The slab is Cu64, with its lowest 32 atoms held, in a cell of 0.90 nm² by 22.5 Å, with a dipole correction. Its k-mesh is 2×2 shifted for structures and 4×4 shifted for energies, which are extrapolated from a Gaussian smearing of 0.2 eV. Each energy had a search for lower electronic states. rev-vdW-DF2's also tested for a magnet, and the other methods have spin only where it found one. Wavenumbers are with the slab held still, so by the reduced mass the stretch of a bond to one of its atoms is too low, by up to about half where that atom is much the lighter. Reactants and products are each at their lowest found, and apart, from runs that aren't among those timed here. Atoms count as bonded within 1.22 times the sum of their covalent radii plus 0.1 Å, and hollows of different stacking aren't told apart.", "search": "The learned potential PET-MAD began 18 scans and 40 guesses with the bonds half made, and refined the lowest, which it also tried at 24 other places. Another learned potential climbed from 32 copies of the lowest tops. DFT tried 4 of the lowest paths, and a lower one may exist. Moves between sites and conformers are taken to be faster than the step. One calculator jumped between all these structures, which is the likely cause of any warning on its trajectory's energy.", "known_errors": ["Against 15 barriers of small molecules on Ru, Rh, Ir and NiAl, derived from measurements (three are those of functionals that match molecular beams, one of them RPBE), the mean absolute error was 0.41 eV (46% of the mean size) in rev-vdW-DF2, 0.50 (55%) in r²SCAN+rVV10, 0.35 (39%) in optB88-vdW and 0.16 (18%) in RPBE. On average rev-vdW-DF2 put the 7 from the gas 0.56 eV (77%) too low, the 5 splittings on the surface 0.29 eV (31%) too low and the 3 recombinations 0.28 eV (22%) too high. In rev-vdW-DF2, 29 differences between them of over 0.2 eV (0.87 on average) were 58% off, and 86% had the right sign. So rev-vdW-DF2 missed our pass mark (0.2 eV and 25%, with differences under 50% off and 85% right in sign). RPBE met it. Trends between faces are barely tested. No measured case had a halogen, a precursor or a large ligand, or was on Mo or a silicide.", "A random 162 steps were searched again on PET-MAD alone, about three times as hard and from another seed. In rev-vdW-DF2 its top was over 0.1 eV lower (about 14% of a typical barrier) in 24, and that much higher in 11. Only 10 of the lower ones were converged saddles that lead to the products, and those were at most 0.5 eV lower.", "As a test of the program alone, VASP made r²SCAN+rVV10 single points on the same structures for 1099 steps of smaller fragments without spin. Its barriers differed from our DFT code's by a mean 0.004 eV (0.6% of their mean size), and by at most 0.03."], "outcome": "The top is a saddle that was converged on DFT's forces, with a negative curvature along its mode. DFT relaxations from its two sides gave the structures before and after it. Those could stop at 0.05 eV/Å, so either may be a shelf and no true minimum.", "top_above_the_reactants_eV": {"rev-vdW-DF2": 1.24, "r²SCAN+rVV10": 1.45, "optB88-vdW": 1.25, "RPBE": 1.23, "range": "0.22 eV, 17% of their mean size (0.21 eV without RPBE)"}, "reaction_energy_eV": {"rev-vdW-DF2": -0.13, "r²SCAN+rVV10": -0.08, "optB88-vdW": -0.13, "RPBE": -0.25, "range": "0.17 eV, 115% of their mean size (0.05 eV without RPBE)", "signs": "agree"}, "rates": {"about": "By transition-state theory, at kT/h over the highest in free energy of the top and the two sides, with no tunnelling, diffusion or count of equivalent paths. Where two fragments meet, a constant is per site, and is to be multiplied by both coverages. The adsorbate's atoms vibrate harmonically on a rigid slab, with imaginary modes and those under 50 cm⁻¹ raised to that, which understates the entropy of what is loosely bound.", "°C": [200, 300, 400], "forward": {"rev-vdW-DF2_zero_point_change_to_the_top_eV": -0.17, "rev-vdW-DF2_prefactor_over_the_top_at_300_°C_per_s": "1.9e+13", "log10_rate_constant_per_s": {"rev-vdW-DF2": [1.8, 3.8, 5.3], "r²SCAN+rVV10": [-0.4, 2.0, 3.8], "optB88-vdW": [1.7, 3.8, 5.2], "RPBE": [1.9, 4.0, 5.4], "range": [2.3, 2.0, 1.6], "range_without_RPBE": [2.2, 1.8, 1.5]}}, "backward": {"rev-vdW-DF2_zero_point_change_to_the_top_eV": -0.12, "rev-vdW-DF2_prefactor_over_the_top_at_300_°C_per_s": "3.4e+12", "log10_rate_constant_per_s": {"rev-vdW-DF2": [-0.8, 1.5, 3.2], "r²SCAN+rVV10": [-2.5, 0.1, 2.0], "optB88-vdW": [-0.9, 1.4, 3.1], "RPBE": [-1.9, 0.6, 2.4], "range": [1.7, 1.4, 1.2], "range_without_RPBE": [1.7, 1.4, 1.2]}}}, "in_rev-vdW-DF2": {"apart": {"CHCHCHCHCH*": "C to 3 Cu (×2); C to 1 Cu (×3); H to 1 Cu", "O*": "O to 3 Cu", "CHCHCHCCH*": "C to 3 Cu (×3)", "OH*": "O to 3 Cu"}, "along_the_path": {"before": {"eV_against_the_top_on_the_structures_mesh": -0.96, "parting_C7–H8_Å": 1.1, "forming_H8–O11_Å": 2.55, "bonded": "C to 3 Cu (×2); C to 1 Cu (×2); O to 3 Cu"}, "top": {"eV_against_the_top_on_the_structures_mesh": 0.0, "parting_C7–H8_Å": 1.4, "forming_H8–O11_Å": 1.22, "bonded": "C to 3 Cu (×2); C to 1 Cu (×2); O to 2 Cu"}, "after": {"eV_against_the_top_on_the_structures_mesh": -1.21, "parting_C7–H8_Å": 4.19, "forming_H8–O11_Å": 0.97, "bonded": "C to 2 Cu; C to 1 Cu; C to 3 Cu (×2); O to 2 Cu"}}, "at_the_top": {"bonds_to_the_slab_Å": {"C1–Cu(s)": [1.98, 2.16, 2.17], "C3–Cu(s)": [2.16], "C7–Cu(s)": [2.11], "C9–Cu(s)": [2.03, 2.06, 2.25], "O11–Cu(s)": [1.94, 1.95]}, "own_bonds_Å": {"C1–C3": 1.4, "C3–C5": 1.45, "C5–C7": 1.41, "C7–H8": 1.4, "C7–C9": 1.39, "H8–O11": 1.22}, "bader_charge_e": -1.56, "bader_charges_e": {"C1": -0.38, "C3": -0.09, "C5": -0.08, "C7": -0.24, "C9": -0.38, "O11": -1.01}, "work_function_eV": {"clean": 5.02, "with_it": 4.61}, "d_band_centre_of_the_bonded_atoms_when_clean_eV": -2.44, "largest_move_of_a_slab_atom_Å": 0.54, "wavenumbers_cm-1": "1409i 100 132 173 214 277 310 336 347 367 415 435 470 530 595 680 748 809 857 927 968 1053 1110 1203 1213 1254 1325 1354 1424 2861 2883 3013 3040", "structure_Å": "C1 0.00 0.00 1.65; H2 0.02 -1.02 2.08; C3 0.98 0.84 2.20; H4 1.78 0.40 2.81; C5 0.94 2.29 2.17; H6 1.83 2.83 2.52; C7 -0.28 2.99 2.05; H8 -0.19 4.38 1.99; C9 -1.49 2.46 1.62; H10 -2.40 2.78 2.17; O11 -0.09 5.45 1.41; Cu(s) -0.08 -1.42 0.01; Cu(s) -1.46 0.74 0.53; Cu(s) 1.29 0.72 0.07; Cu(s) -0.07 2.99 -0.05; Cu(s) -2.65 2.96 0.00; Cu(s) 1.27 5.23 0.04; Cu(s) -1.42 5.24 0.00"}}, "run_times": ["a search for a fragment's poses with the learned potential PET-MAD (74 atoms): 398 s on 16 vCPUs (AMD EPYC).", "a search for a step's saddles with the learned potential PET-MAD (75 atoms): 568 s on 16 vCPUs (AMD EPYC).", "rev-vdW-DF2 search for a saddle and its ends in our DFT code, with the learned potential PET-MAD choosing the steps, 2 runs (75 atoms): 388 to 984 s each on 16 vCPUs (AMD EPYC).", "rev-vdW-DF2 relaxation of a slab in our DFT code (64 atoms): 33 s on 16 vCPUs (AMD EPYC).", "rev-vdW-DF2 single point on a slab in our DFT code, with a search for lower electronic states, 3 runs (64 to 75 atoms): 61 to 885 s each on 16 vCPUs (AMD EPYC, Intel Xeon).", "r²SCAN+rVV10 single point on a slab in our DFT code, with a search for lower electronic states, 2 runs (64 to 75 atoms): 156 to 267 s each on 16 vCPUs (AMD EPYC, Intel Xeon).", "optB88-vdW single point on a slab in our DFT code, with a search for lower electronic states, 2 runs (64 to 75 atoms): 51 s each on 16 vCPUs (AMD EPYC).", "RPBE single point on a slab in our DFT code, with a search for lower electronic states, 2 runs (64 to 75 atoms): 42 to 49 s each on 16 vCPUs (AMD EPYC).", "searches for saddles and their ends with a learned potential, and not DFT (75 atoms): 6 s on one shared H100.", "rev-vdW-DF2 force constants of an adsorbate by finite differences in our DFT code, 2 runs (75 atoms): 523 to 634 s each on 16 vCPUs (AMD EPYC)."]}